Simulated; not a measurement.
{"formula": "YPSe", "space_group": "Pnma", "property": "elastic stiffness", "method": {"name": "r²SCAN, from the stresses under strains of about 1% with the atoms relaxed, at 0 K", "program": "dft", "known_error": "In our tests of r²SCAN on semiconductors and insulators without moments, the bulk modulus was typically 6% from the measured one (167 crystals), and the shear modulus 4%, mostly too high (57)."}, "notes": ["The constants are the independent ones, in Voigt's notation, with x along a and y in the plane of a and b.", "The first three moduli are a polycrystal's, as Hill's means of Reuss's and Voigt's bounds, and they give the sound speeds and the Debye temperature. The hydrostatic bulk modulus is a single crystal's, in the limit of zero pressure. The minimum conductivity is Cahill's estimate of what vibrations alone would carry in the same solid fully disordered, at high temperature, and isn't the crystal's.", "An elastically stable crystal can still have unstable vibrations."], "caution": "The crystal's structure or ground state is in some doubt; see the notes after the results.", "structure": {"cell": {"a": 5.524, "b": 5.467, "c": 17.249}, "sites": [["Y", "4c", 0.0117, 0.25, 0.1417], ["Y", "4c", 0.4856, 0.25, 0.8685], ["P", "8d", 0.1988, 0.5426, 0.9969], ["Se", "4c", 0.0087, 0.25, 0.3164], ["Se", "4c", 0.487, 0.25, 0.6893]], "relaxed_in": "r²SCAN", "starting_structure": "a calculated one from the Alexandria database"}, "values": {"bulk_modulus_GPa": 75.1, "shear_modulus_GPa": 47.5, "young_modulus_GPa": 118, "poisson_ratio": 0.24, "elastically_stable": true, "elastic_constants_GPa": {"C11": 163, "C12": 13.3, "C13": 48.3, "C22": 183, "C23": 39.2, "C33": 129, "C44": 38.8, "C55": 39.5, "C66": 43.1}, "density_g_per_cm3": 5.07, "hydrostatic_bulk_modulus_GPa": 75.0, "bulk_modulus_bounds_GPa": [75.0, 75.2], "shear_modulus_bounds_GPa": [45.7, 49.2], "universal_anisotropy_index": 0.39, "bulk_over_shear_modulus": 1.58, "young_moduli_along_x_y_z_GPa": [145, 171, 108], "linear_compressibilities_along_x_y_z_per_TPa": [4.34, 4.1, 4.89], "longitudinal_sound_speed_km_per_s": 5.22, "transverse_sound_speed_km_per_s": 3.06, "mean_sound_speed_km_per_s": 3.39, "debye_temperature_K": 362, "minimum_lattice_thermal_conductivity_W_per_m_K": 0.81}, "ground_state": {"method": "r²SCAN", "program": "dft", "energy_above_hull_meV_per_atom": 0, "magnetic_order": "none"}, "notes_on_the_results": {"notes": ["The remaining notes are on the crystal's structure and ground state.", "Learned potentials relaxed some other structures of this formula and put them higher, and DFT didn't calculate them, so one may still be lower.", "At its size, the gap in r²SCAN is typically 20 to 40% too narrow, by our tests, and can be under half the real one."]}, "run_times": {"this_property": ["r²SCAN relaxation in a fixed cell for the elastic constants, 7 runs (24 atoms, 112 k-points): from 17 s (1 step) to 53 s (5 steps) on 16 vCPUs (AMD EPYC), summing to 5.3 min."]}}